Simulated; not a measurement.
{"formula": "Bi2GeO5", "space_group": "Cm", "property": "piezoelectric response", "method": {"name": "r²SCAN, from the Berry phases and stresses of strained cells, the Born charges and the vibrations at Γ, at 0 K", "program": "dft", "known_error": "In our tests of r²SCAN on three crystals like wurtzite, d₃₃ was 2 to 20% from the measured one, and a soft crystal's coefficients, or those whose electrons' and atoms' parts largely cancel, can be much further off."}, "notes": ["The coefficients are the independent ones of one domain, in Voigt's notation, with x along a and y in the plane of a and b. e is for a held strain, and d for a free crystal. Both change sign in the inverted crystal.", "The values leave out spin–orbit coupling.", "The remaining notes are on the crystal's structure and ground state.", "With spin–orbit coupling a gap in r²SCAN is usually too narrow, so it needn't be nearer the real one than the gap without."], "values": {"largest_longitudinal_e_C_per_m2": 1.56, "largest_longitudinal_d_pC_per_N": 76.8, "largest_shear_d_pC_per_N": 185, "size_of_hydrostatic_d_pC_per_N": 23.9, "largest_longitudinal_g_mV_m_per_N": 409, "largest_thickness_coupling_k2_percent": 29.1, "largest_shear_thickness_coupling_k2_percent": 45.4, "largest_clamped_film_e31f_C_per_m2": 3.1, "largest_harvesting_figure_GPa": 27.4, "e_C_per_m2": {"e11": -1.41, "e12": -1.42, "e13": 0.71, "e15": -0.1, "e24": -1.6, "e26": 0.67, "e31": 0.14, "e32": 0.2, "e33": -1.29, "e35": 0.09}, "d_pC_per_N": {"d11": -21.8, "d12": -16.0, "d13": 40.0, "d15": 8.4, "d24": -184, "d26": 21.8, "d31": 8.1, "d32": 11.9, "d33": -43.8, "d35": -24.2}, "elastic_constants_GPa": {"C11": 91.6, "C12": 48.9, "C13": 39.0, "C22": 110, "C23": 35.8, "C33": 57.8, "C44": 8.9, "C55": 25.1, "C66": 42.3, "C15": -21.8, "C25": -2.4, "C35": -20.6, "C46": 1.4}}, "structure": {"cell": {"a": 7.539, "b": 8.147, "c": 5.646, "beta": 131.39}, "sites": [["Bi", "4b", 0, 0.229, 0], ["Ge", "2a", 0.0919, 0, 0.614], ["O", "2a", 0.4076, 0, 0.8607], ["O", "2a", 0.9104, 0, 0.7181], ["O", "2a", 0.9328, 0, 0.2095], ["O", "4b", 0.1249, 0.233, 0.7007]], "relaxed_in": "r²SCAN", "starting_structure": "a calculated one from the Alexandria database"}, "ground_state": {"method": "r²SCAN", "program": "dft", "energy_above_hull_meV_per_atom": 117, "magnetic_order": "none"}, "notes_on_the_results": {"notes": ["The longitudinal e is largest in size along (x, y, z) = (−0.10, 0.62, 0.78), at −1.56 C/m². Of that, +0.28 comes from the electrons with the atoms held, and −1.84 from the atoms' shifts.", "A plate's most nearly longitudinal thickness vibration has a coupling k² of up to 29.1%, with the plate's normal along (x, y, z) = (0.21, 0.00, 0.98). Along it, the static permittivity with the cell held is 6.3, and the stiffness against stretching is 43 GPa. A shear thickness vibration's k² is up to 45.4%, with the normal along b. Its motion is along (x, y, z) = (0.08, 0.00, 1.00), with an e of 1.54 C/m² in size and a stiffness at zero field of 9.3 GPa. The static permittivity along that normal is 34.6.", "In a film that its substrate holds in the plane, the transverse coefficient e₃₁,f, which is the charge on its faces for a stretch in the plane, is up to 3.10 C/m² in size, with the film's normal along (x, y, z) = (−0.38, 0.88, 0.29). With that normal, e₃₁,f is +3.10 C/m² for a stretch along (x, y, z) = (0.70, 0.48, −0.53), against +0.17 for one across that. Of the +3.10, −0.31 comes from the electrons with the atoms held, and +3.41 from the atoms' shifts, to which the vibration at 159 cm⁻¹ (50% Bi, 29% O and 21% Ge, by kinetic energy) gives +2.09. The harvesting figure e₃₁,f²/ε is up to 27.4 GPa, with the normal along (x, y, z) = (−0.39, 0.72, 0.57), where e₃₁,f is 2.87 C/m² in size and the film's relative permittivity is 34.1.", "In size, the largest longitudinal d is 76.8 pC/N, along (x, y, z) = (−0.04, 0.74, 0.67). The largest voltage coefficient g of a plate with electrodes on its faces, which is d over the free crystal's permittivity, both along its normal, is 409 mV m/N, along (x, y, z) = (0.25, 0.00, 0.97). The largest shear coefficient of any cut is 185 pC/N in size, with the field along b, and the shear in a plane that contains the field. The hydrostatic coefficient, which is the polarisation that an equal pressure on all sides gives, is 23.9 pC/N in size.", "The remaining notes are on the crystal's structure and ground state.", "Another structure of this formula, one from the Materials Project in space group Cmc2_1, lies 109 meV per atom below the crystal.", "Without spin–orbit coupling, a wide gap in r²SCAN of an oxide of Bi is typically within about 10% of the measured edge of absorption."]}, "run_times": {"this_property": ["r²SCAN DFPT Γ-point phonons, permittivity and Born charges with their ground state (8 atoms, 5×5×5 k-mesh, further k-points of its own for the field's response): 45 s on 16 vCPUs (Intel Xeon).", "r²SCAN single point with Berry-phase polarisation, 9 runs (8 atoms, 5×5×5 k-mesh): 16 to 37 s each on 4 vCPUs (Intel Xeon), summing to 3.8 min.", "Together these used 27 vCPU-minutes."]}}